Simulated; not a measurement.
{"formula": "NaP2", "space_group": "C2/m", "property": "refractive index and optical absorption", "method": {"name": "r²SCAN by independent particles, moved to HSE06's gap, without excitons, local fields, phonons or spin–orbit coupling", "program": "dft", "known_error": "In our tests on 54 crystals with direct gaps over 1.2 eV, it missed the refractive index measured below the gap by 3% on average, while Abbe numbers were about a quarter too high, and absorption near the edge was often only half the measured."}, "notes": ["The onsets share the error of HSE06's gap. In our tests on 150 semiconductors to which it gave 1 to 4 eV, HSE06 missed the measured gap by 0.3 eV on average, and was up to about 1 eV too narrow in ionic ones.", "Coordinates of k are in the reciprocal axes of the conventional cell."], "caution": "Some of these results are doubtful; see the notes after them.", "structure": {"cell": {"a": 12.906, "b": 3.334, "c": 6.016, "beta": 99.01}, "sites": [["Na", "4i", 0.1658, 0, 0.2309], ["P", "4i", 0.135, 0, 0.734], ["P", "4i", 0.4781, 0, 0.3132]], "relaxed_in": "r²SCAN", "starting_structure": "a calculated one from the Open Quantum Materials Database"}, "values": {"refractive_index_at_long_wavelengths": 2.72, "electronic_permittivity": 7.38, "refractive_index_at_589_nm": 3.09, "refractive_index_at_589_nm_by_polarisation": {"at 33° from c": 2.6, "at 42° from a": 3.17, "along b": 3.43}, "birefringence_at_long_wavelengths": 0.643, "birefringence_at_589_nm": 0.836, "abbe_number": null, "onset_of_direct_absorption_at_1_per_μm_eV": 2.22, "onset_above_band_gap_eV": 0.81, "onset_of_direct_absorption_at_10_per_μm_eV": 2.79, "direct_absorption_at_589_nm_per_μm": 0.69, "efficiency_of_an_ideal_solar_cell_0.5_μm_thick_by_direct_absorption_percent": 11.3}, "ground_state": {"method": "r²SCAN", "program": "dft", "energy_above_hull_meV_per_atom": 15, "magnetic_order": "none"}, "notes_on_the_results": {"notes": ["Every transition is moved up by 0.42 eV, which makes the least direct gap 1.98 eV, as in HSE06. The band gap in HSE06 is 1.41 eV, and without phonons nothing is absorbed between the two.", "The transition across r²SCAN's least direct gap, at the zone-boundary point k = (1, 0, 0), is forbidden or nearly so: its Kane energy 2|p|²/m is under 0.01 eV. The first transition at that point whose mean Kane energy is 1 eV or more lies 1.63 eV higher.", "Some polarisation reaches 1 per μm at 2.12 eV, and at 2.48 eV all of them do, a spread of 0.36 eV. The first polarisation lies along b and the last at 43° from a, 90° apart.", "Up to 9 eV, the mean ε₂, smoothed by 0.1 eV, has peaks of 8.8 at 3.3 eV, 12 at 5.5 eV and 9.3 at 6.6 eV.", "Light of 589 nm lies above the direct gap, so the index there is the real part of a complex one, which we haven't tested and which can change fast with the wavelength. The mean index rises by 0.4300 from 656 to 486 nm, for an Abbe number of 4.9, which doesn't count, since the crystal absorbs at or near those wavelengths.", "Sunlight (AM1.5G) offers 32.3 mA/cm² above the band gap of 1.41 eV, of which a film 500 nm thick on a mirror, with no reflection at its front, absorbs 11.3 by direct transitions. With only the radiative loss of a perfect absorber with that gap, a film's efficiency would be 11.3%. With so indirect a gap a real film also absorbs with a phonon's help, as silicon does, and could be far more efficient.", "The remaining notes are on the crystal's structure and ground state.", "At its size, the gap in r²SCAN is typically 20 to 40% too narrow, by our tests, and can be under half the real one."]}, "run_times": {"this_property": ["HSE06 single point with band energies (6 atoms, 128 k-points, bands at 2 k-points): 12 s on 16 vCPUs (AMD EPYC).", "r²SCAN single point with independent-particle optics (6 atoms, 162 k-points, 44 bands, k·p interpolation between the k-points): 20 s on 4 vCPUs (AMD EPYC).", "r²SCAN single point with independent-particle optics (6 atoms, 162 k-points, 1 k-point for the optics, 11 empty bands): 7 s on 4 vCPUs (AMD EPYC).", "Together these used 5.0 vCPU-minutes."]}}